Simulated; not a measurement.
{"formula": "V3RhN", "space_group": "Pm-3m", "property": "magnetic ground state among collinear orders", "method": {"name": "r²SCAN", "program": "dft", "known_error": "On metals of V to Ni other than oxides and halides in our tests, it told rightly whether a magnet has a net moment or is an antiferromagnet in 82 of 96, made strong magnets' net moments 14% too large on average, and gave moments to 13 of 22 that have no magnetic order. Its competing phases and elements may have used any of our builds. Put on one zero, their energies agreed within 0.13 meV per atom in nine of ten, but about one magnetic run in fifty ended in another state."}, "notes": ["The moments are spins alone, and a site's is that within a sphere whose radius is about 0.4 of its atom's shortest bond.", "Plain r²SCAN's moments in the antiferromagnetic metals that we tested were about right where the measured ones are large, but 1 to 2 μB too high where those are about 2 μB or less. Plain r²SCAN also gives moments, small or large, to many metals that have no magnetic order."], "caution": "Some of these results are doubtful; see the notes after them.", "values": {"magnetic_order": "antiferromagnetic", "kind_of_order_is_decided_in_this_method": true, "net_moment_μB_per_formula_unit": 0.0, "site_moments_μB": {"V": [0.78, -0.78, 0.0]}, "list_of_orders": [{"order": "spins opposed in 1/3 of the V–V pairs at 2.75 Å and 1/3 of the bridged V–V pairs at 3.89 Å (0.6 μB on V)", "energy_meV_per_magnetic_atom": -44}, {"order": "the ground state's order (spins opposed in all of the bridged V–V pairs at 3.89 Å)", "energy_meV_per_magnetic_atom": -44}, {"order": "spins opposed in half of the V–V pairs at 2.75 Å and all of the bridged V–V pairs at 3.89 Å (0.4 μB on V)", "energy_meV_per_magnetic_atom": -2.3}, {"order": "no moments", "energy_meV_per_magnetic_atom": 0}]}, "structure": {"cell": {"a": 3.9}, "sites": [["V", "3c", 0, 0.5, 0.5], ["Rh", "1a", 0, 0, 0], ["N", "1b", 0.5, 0.5, 0.5]], "relaxed_in": "r²SCAN", "starting_structure": "a calculated one from the Alexandria database"}, "ground_state": {"method": "r²SCAN", "program": "dft", "energy_above_hull_meV_per_atom": 78}, "notes_on_the_results": {"notes": ["By their coarse meshes of k-points, the list's energies can be several meV off.", "Spins are opposed in 1/3 of the V–V pairs at 3.90 Å and in 2/3 at 5.52 Å. The spins form alternating (100) layers, 3.9 Å apart. The pairs that N bridges at over 140° are V–N–V at 3.90 Å (180°), all opposed.", "This is the lowest state found from seven collinear starts. The list's distances and energies, per magnetic atom, are from rougher runs with fewer k-points, on the structure relaxed from parallel spins. With the two compared states relaxed and with the full k-points, this state lies 45 meV per magnetic atom below the state without moments. The list leaves out further states, from +33 up. The atoms that count as magnetic here are 1/3 of the V."]}}